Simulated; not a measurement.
{"material": "Au₃Zn on AlGaN₂(10-10)", "family": "contacts to nitride semiconductors", "design": {"semiconductor": "AlGaN2", "face": "(10-10)", "contact": "Au3Zn"}, "name": "Au₃Zn on AlGaN₂(10-10)", "semiconductor": "AlGaN2", "semiconductor_face": "(10-10)", "contact": "Au3Zn", "contact_structure": "relaxed from COD 1510522", "contact_space_group": "Cmce", "spin": "none, so any magnetic order is left out", "terminating_element": null, "segregated_element": null, "method": "Periodic cells of alternating semiconductor and contact, each with two interfaces and its own orientation of the contact, which takes the strain. The learned potential PET-MAD chose each cell's endings and arrangement. Our DFT code then relaxed all but the semiconductor's middle in r²SCAN (PAW, 480 eV). A barrier joins r²SCAN's Fermi level to the bulk's HSE06 band edges through the electrostatic potential in that middle, with spin–orbit coupling in the valence edge. It is the named face's, and the interface energy is the mean of that face's and the opposite one's. The interface energy is against the bulk semiconductor and the strained contact, whose strain energy is the learned potential's, at the chemical potentials given, which are in the middle of any range that is left free, and against the pure element for any added atoms. That with no reservoir has each cell at the potentials that favour it least, of those that the two crystals allow with the difference between the two mixed elements held as given. A relaxation has settled once its forces are under 0.12 eV/Å and the next step promises under 0.03 eV, or once they are under 0.35 eV/Å and two steps have gained under 0.03 eV.", "check_against_measurements": {"summary": "This method failed its comparison with measurements on such contacts. Against published electron barriers of 13 contacts on GaN and AlN, it was 1.16 eV off (root mean square), though studies of n-type and p-type layers differ by more than that among themselves. Within one study, the difference between two contacts was 1.00 eV off, which is worse than the 0.42 eV of predicting none. AlGaN₂, BN, most compounds and interface energies are unchecked. That comparison came before the search was made to favour stoichiometric faces, and a rerun of most of its cases was still worse than predicting none. The calculated gaps of GaN and AlN are 3.15 and 5.61 eV, against a measured 3.43 (Liu et al., MRS Proceedings) and 6.02 (Physical Review B 82, 075208, 2010). So these values are this method's, and aren't known to be a real contact's.", "properties": {}}, "notes": ["this face is nonpolar, but the ordered crystal's two sides differ, so the barrier is one side's, and is rough, as the potential's slope in the semiconductor's middle is followed in a straight line to the face", "every interface is clean and at 0 K; the search lets the outer 3 to 4 Å of each crystal mix, which for a reactive metal can take up most or all of the contact, as that may be only 11 Å thick", "the search is short and can miss the lowest arrangement, and the barriers have no image lowering or band bending", "the k-mesh is shifted to leave out the zone's centre, so states at a band's very edge aren't sampled; a negative barrier means that the Fermi level lies in the band, and its size is rough", "VASP supplied the band edges' small steps from the k-mesh to the true extrema, and the spin–orbit shift", "the two mixed elements' chemical potentials differ as the energies of formation of AlN and GaN do, or as nearly as the contact allows", "in choosing the cells, any more or less N than a stoichiometric face has was priced at whichever end of the semiconductor's range of chemical potentials favours it least", "AlGaN₂ is an ordered crystal, which stands for the alloy with equal parts"], "electron_barrier_eV": 1.95, "hole_barrier_eV": 2.24, "hse06_band_gap_eV": 4.18, "interface_energy_J_per_m2": 1.31, "interface_energy_with_no_reservoir_J_per_m2": 1.49, "values_are": "means over the cells", "cells_without_a_result": 0, "barrier_standard_error_eV": 0.19, "barrier_standard_error_is": "from the 0.27 eV by which such a contact's cells usually scatter", "chemical_potentials_against_the_elements_eV": {"Al": -2.6, "Ga": -0.65, "N": -0.65, "Au": -0.1, "Zn": -0.31}, "cells": [{"contact_face": "(100)", "contact_strains_percent": [6.7, -6.1], "area_angstrom2": 64.1, "formula": "Al36Au34Ga36N72Zn16", "electron_barrier_eV": 1.97, "hole_barrier_eV": 2.21, "interface_energy_J_per_m2": 1.29, "rough_electron_barrier_at_the_opposite_face_eV": 1.69, "k_mesh": [4, 4, 1], "largest_force_eV_per_angstrom": 0.105, "relaxation_settled": true, "thickest_mixed_layer_angstrom": 0.0, "contact_atoms": 50, "contact_atoms_over_3.6_angstrom_from_the_semiconductors": 34, "structure_from_the_learned_potential": {"lattice_angstrom": [[3.145, 5.098, 0.0], [-9.436, 5.098, 0.0], [3.205, 0.44, 38.643]], "species": ["Au", "Au", "Au", "Au", "Au", "Au", "Au", "Au", "Au", "Zn", "Zn", "Zn", "Zn", "N", "N", "Al", "Al", "Al", "N", "Al", "N", "N", "Ga", "Ga", "N", "N", "Ga", "Ga", "N", "N", "Al", "N", "Al", "Al", "N", "Al", "N", "N", "N", "N", "N", "Ga", "Ga", "Ga", "Ga", "Al", "N", "Al", "N", "Al", "N", "Al", "N", "Ga", "N", "Ga", "N", "Ga", "N", "Ga", "N", "Al", "N", "Al", "N", "Al", "N", "Al", "N", "Ga", "N", "Ga", "N", "Ga", "N", "Ga", "N", "Al", "N", "Al", "N", "Al", "N", "Al", "N", "Ga", "N", "Ga", "N", "Ga", "N", "Ga", "N", "Al", "N", "Al", "N", "Al", "N", "Al", "N", "Ga", "N", "Ga", "N", "Ga", "N", "Ga", "N", "Al", "N", "Al", "N", "Al", "N", "Al", "N", "Ga", "N", "Ga", "N", "Ga", "N", "Ga", "N", "Al", "Al", "Al", "Al", "N", "N", "N", "N", "N", "N", "N", "Ga", "N", "Ga", "Ga", "Ga", "Al", "Al", "Al", "N", "Al", "N", "N", "N", "N", "N", "N", "N", "Ga", "Ga", "Ga", "Ga", "Zn", "Zn", "Zn", "Zn", "Au", "Au", "Au", "Au", "Au", "Au", "Au", "Au", "Au", "Zn", "Zn", "Zn", "Zn", "Au", "Au", "Au", "Au", "Au", "Au", "Au", "Au", "Au", "Au", "Au", "Au", "Au", "Au", "Au", "Au", "Zn", "Zn", "Zn", "Zn"], "cartesian_positions_angstrom": [[-4.105, 3.75, -15.314], [-4.887, 8.107, -15.389], [-1.417, 2.602, -15.293], [-2.455, 6.362, -15.072], [1.7, 3.112, -15.21], [-0.253, 5.189, -13.939], [2.494, 5.371, -13.768], [-7.393, 5.487, -13.74], [-4.648, 5.717, -13.522], [-3.107, 2.55, -13.257], [-3.206, 8.108, -13.299], [0.122, 2.634, -13.181], [-6.238, 7.836, -13.148], [-3.138, 3.2, -11.408], [-3.137, 8.336, -11.341], [-0.007, 5.045, -11.325], [-6.283, 5.104, -11.305], [-3.204, 5.061, -11.31], [0.015, 3.189, -11.315], [-6.286, 10.17, -11.266], [-6.278, 8.318, -11.267], [-1.598, 5.676, -10.508], [-1.572, 7.642, -10.491], [-1.58, 2.544, -10.468], [1.552, 5.684, -10.454], [-7.859, 5.692, -10.424], [-4.69, 7.655, -10.431], [-7.854, 7.643, -10.415], [-4.722, 5.695, -10.397], [-4.714, 3.192, -8.66], [-1.58, 5.1, -8.628], [-1.577, 3.208, -8.654], [1.566, 5.1, -8.603], [-7.859, 5.099, -8.589], [-4.709, 8.308, -8.617], [-4.72, 5.086, -8.584], [1.574, 3.212, -8.613], [-0.012, 5.679, -7.733], [-0.006, 0.585, -7.721], [-3.141, 5.674, -7.721], [-6.288, 5.679, -7.707], [-3.146, 2.547, -7.725], [-0.006, 2.552, -7.715], [-3.138, 7.64, -7.716], [-6.285, 7.646, -7.706], [-3.142, 5.104, -5.893], [-3.146, 3.209, -5.914], [-0.002, 5.108, -5.898], [-0.003, 3.215, -5.907], [-6.29, 5.103, -5.887], [-3.142, 8.306, -5.908], [-0.0, 0.011, -5.893], [-6.29, 8.313, -5.901], [-4.718, 2.55, -4.994], [-1.573, 5.681, -4.994], [-1.573, 2.55, -4.994], [1.573, 5.681, -4.994], [-4.718, 7.647, -4.994], [-4.718, 5.681, -4.994], [1.573, 2.55, -4.994], [-7.864, 5.681, -4.994], [-1.573, 5.109, -3.178], [-1.573, 3.217, -3.178], [1.573, 5.109, -3.178], [1.573, 3.217, -3.178], [-4.718, 5.109, -3.178], [-4.718, 3.217, -3.178], [-7.864, 5.109, -3.178], [-4.718, 8.314, -3.178], [-3.145, 2.55, -2.27], [0.0, 5.681, -2.27], [0.0, 2.55, -2.27], [0.0, 0.584, -2.27], [-3.145, 7.647, -2.27], [-3.145, 5.681, -2.27], [-6.291, 7.647, -2.27], [-6.291, 5.681, -2.27], [0.0, 5.109, -0.454], [0.0, 3.217, -0.454], [0.0, 0.012, -0.454], [-6.291, 8.314, -0.454], [-3.145, 5.109, -0.454], [-3.145, 3.217, -0.454], [-6.291, 5.109, -0.454], [-3.145, 8.314, -0.454], [-1.573, 2.55, 0.454], [1.573, 5.681, 0.454], [1.573, 2.55, 0.454], [-7.864, 5.681, 0.454], [-4.718, 2.55, 0.454], [-1.573, 5.681, 0.454], [-4.718, 7.647, 0.454], [-4.718, 5.681, 0.454], [1.573, 5.109, 2.27], [1.573, 3.217, 2.27], [-7.864, 5.109, 2.27], [-4.718, 8.314, 2.27], [-1.573, 5.109, 2.27], [-1.573, 3.217, 2.27], [-4.718, 5.109, 2.27], [-4.718, 3.217, 2.27], [0.0, 2.55, 3.178], [0.0, 0.584, 3.178], [-6.291, 7.647, 3.178], [-6.291, 5.681, 3.178], [-3.145, 2.55, 3.178], [0.0, 5.681, 3.178], [-3.145, 7.647, 3.178], [-3.145, 5.681, 3.178], [0.0, 0.012, 4.994], [-6.291, 8.314, 4.994], [-6.291, 5.109, 4.994], [-3.145, 8.314, 4.994], [0.0, 5.109, 4.994], [0.0, 3.217, 4.994], [-3.145, 5.109, 4.994], [-3.145, 3.217, 4.994], [1.57, 2.554, 5.897], [-7.865, 5.689, 5.895], [-4.716, 7.648, 5.893], [-4.718, 5.684, 5.898], [-1.572, 2.555, 5.905], [1.57, 5.688, 5.902], [-4.716, 2.551, 5.902], [-1.572, 5.684, 5.904], [-7.868, 5.114, 7.697], [-4.715, 5.11, 7.704], [-1.57, 5.115, 7.714], [1.568, 5.12, 7.709], [-4.713, 8.317, 7.716], [1.566, 3.224, 7.723], [-4.71, 3.213, 7.735], [-1.568, 3.218, 7.741], [-6.297, 5.685, 8.594], [-3.146, 5.685, 8.609], [-0.003, 0.603, 8.604], [-6.29, 7.643, 8.588], [-0.0, 5.679, 8.635], [-3.144, 7.644, 8.619], [0.006, 2.561, 8.643], [-3.138, 2.545, 8.639], [-6.303, 10.228, 10.399], [-3.146, 5.119, 10.419], [-6.295, 5.123, 10.401], [-6.285, 8.342, 10.405], [-0.007, 5.115, 10.454], [-3.141, 8.338, 10.467], [-3.124, 3.228, 10.487], [0.02, 3.22, 10.525], [-4.729, 5.727, 11.217], [-7.875, 5.713, 11.25], [-1.588, 5.728, 11.267], [1.572, 5.696, 11.292], [-4.729, 7.649, 11.317], [-7.806, 7.633, 11.353], [-1.568, 7.653, 11.354], [-1.564, 2.531, 11.41], [-7.932, 5.128, 13.107], [-4.78, 5.502, 13.17], [-1.693, 5.386, 13.2], [1.654, 5.053, 13.15], [-6.254, 7.985, 13.575], [-3.508, 7.88, 13.829], [-3.964, 3.123, 13.79], [-1.199, 2.959, 13.931], [0.099, 5.929, 15.01], [-6.46, 5.297, 15.143], [0.053, 0.687, 15.19], [-3.24, 5.486, 15.343], [1.168, 3.306, 15.341], [-2.96, 3.151, 16.559], [-7.352, 6.605, 17.144], [1.068, 5.089, 17.255], [-3.521, 7.789, 16.722], [-1.411, 6.23, 17.332], [-5.913, 8.843, 17.01], [-0.566, 2.473, 17.374], [-4.989, 4.646, 17.365], [-2.636, 2.313, 19.282], [-7.358, 4.761, 19.094], [-0.325, 4.44, 19.451], [-5.086, 7.015, 18.918], [2.484, 5.393, 19.345], [-2.271, 7.906, 19.448], [-7.924, 7.458, 19.537], [-3.047, 5.088, 19.389], [-0.5, 2.136, 21.493], [-5.327, 5.16, 21.147], [-5.962, 8.614, 21.145], [-1.252, 6.267, 21.468], [1.156, 4.949, 21.646], [-3.722, 7.147, 21.508], [-7.741, 5.817, 21.846], [-2.848, 3.722, 21.601]]}, "structure_relaxed_in_r2scan": {"lattice_angstrom": [[3.145, 5.098, 0.0], [-9.436, 5.098, 0.0], [3.168, 0.327, 38.724]], "species": ["Au", "Au", "Au", "Au", "Au", "Au", "Au", "Au", "Au", "Zn", "Zn", "Zn", "Zn", "N", "N", "Al", "Al", "Al", "N", "Al", "N", "N", "Ga", "Ga", "N", "N", "Ga", "Ga", "N", "N", "Al", "N", "Al", "Al", "N", "Al", "N", "N", "N", "N", "N", "Ga", "Ga", "Ga", "Ga", "Al", "N", "Al", "N", "Al", "N", "Al", "N", "Ga", "N", "Ga", "N", "Ga", "N", "Ga", "N", "Al", "N", "Al", "N", "Al", "N", "Al", "N", "Ga", "N", "Ga", "N", "Ga", "N", "Ga", "N", "Al", "N", "Al", "N", "Al", "N", "Al", "N", "Ga", "N", "Ga", "N", "Ga", "N", "Ga", "N", "Al", "N", "Al", "N", "Al", "N", "Al", "N", "Ga", "N", "Ga", "N", "Ga", "N", "Ga", "N", "Al", "N", "Al", "N", "Al", "N", "Al", "N", "Ga", "N", "Ga", "N", "Ga", "N", "Ga", "N", "Al", "Al", "Al", "Al", "N", "N", "N", "N", "N", "N", "N", "Ga", "N", "Ga", "Ga", "Ga", "Al", "Al", "Al", "N", "Al", "N", "N", "N", "N", "N", "N", "N", "Ga", "Ga", "Ga", "Ga", "Zn", "Zn", "Zn", "Zn", "Au", "Au", "Au", "Au", "Au", "Au", "Au", "Au", "Au", "Zn", "Zn", "Zn", "Zn", "Au", "Au", "Au", "Au", "Au", "Au", "Au", "Au", "Au", "Au", "Au", "Au", "Au", "Au", "Au", "Au", "Zn", "Zn", "Zn", "Zn"], "cartesian_positions_angstrom": [[-4.093, 3.754, -15.338], [-4.902, 8.143, -15.408], [-1.394, 2.697, -15.28], [-2.5, 6.409, -15.113], [1.678, 3.193, -15.201], [-0.301, 5.251, -13.904], [2.471, 5.421, -13.739], [-7.412, 5.517, -13.699], [-4.658, 5.73, -13.522], [-3.067, 2.616, -13.264], [-3.178, 8.143, -13.314], [0.139, 2.675, -13.169], [-6.229, 7.85, -13.161], [-3.13, 3.208, -11.398], [-3.134, 8.338, -11.348], [-0.016, 5.052, -11.338], [-6.281, 5.108, -11.301], [-3.216, 5.073, -11.324], [0.02, 3.193, -11.297], [-6.288, 10.176, -11.275], [-6.273, 8.318, -11.272], [-1.608, 5.676, -10.498], [-1.569, 7.642, -10.499], [-1.577, 2.542, -10.465], [1.545, 5.68, -10.445], [-7.862, 5.69, -10.41], [-4.686, 7.656, -10.437], [-7.848, 7.643, -10.414], [-4.724, 5.696, -10.378], [-4.713, 3.194, -8.653], [-1.584, 5.101, -8.638], [-1.577, 3.208, -8.642], [1.564, 5.1, -8.612], [-7.861, 5.099, -8.593], [-4.706, 8.308, -8.611], [-4.721, 5.089, -8.586], [1.578, 3.211, -8.602], [-0.012, 5.678, -7.73], [-0.008, 0.585, -7.718], [-3.141, 5.674, -7.715], [-6.29, 5.678, -7.701], [-3.147, 2.544, -7.726], [-0.006, 2.55, -7.718], [-3.135, 7.638, -7.718], [-6.282, 7.643, -7.708], [-3.143, 5.103, -5.895], [-3.146, 3.208, -5.91], [-0.003, 5.106, -5.901], [-0.002, 3.212, -5.905], [-6.291, 5.102, -5.888], [-3.142, 8.306, -5.905], [-0.002, 0.009, -5.896], [-6.289, 8.311, -5.898], [-4.718, 2.55, -4.994], [-1.573, 5.681, -4.994], [-1.573, 2.55, -4.994], [1.573, 5.681, -4.994], [-4.718, 7.647, -4.994], [-4.718, 5.681, -4.994], [1.573, 2.55, -4.994], [-7.864, 5.681, -4.994], [-1.573, 5.109, -3.178], [-1.573, 3.217, -3.178], [1.573, 5.109, -3.178], [1.573, 3.217, -3.178], [-4.718, 5.109, -3.178], [-4.718, 3.217, -3.178], [-7.864, 5.109, -3.178], [-4.718, 8.314, -3.178], [-3.145, 2.55, -2.27], [0.0, 5.681, -2.27], [0.0, 2.55, -2.27], [0.0, 0.584, -2.27], [-3.145, 7.647, -2.27], [-3.145, 5.681, -2.27], [-6.291, 7.647, -2.27], [-6.291, 5.681, -2.27], [0.0, 5.109, -0.454], [0.0, 3.217, -0.454], [0.0, 0.012, -0.454], [-6.291, 8.314, -0.454], [-3.145, 5.109, -0.454], [-3.145, 3.217, -0.454], [-6.291, 5.109, -0.454], [-3.145, 8.314, -0.454], [-1.573, 2.55, 0.454], [1.573, 5.681, 0.454], [1.573, 2.55, 0.454], [-7.864, 5.681, 0.454], [-4.718, 2.55, 0.454], [-1.573, 5.681, 0.454], [-4.718, 7.647, 0.454], [-4.718, 5.681, 0.454], [1.573, 5.109, 2.27], [1.573, 3.217, 2.27], [-7.864, 5.109, 2.27], [-4.718, 8.314, 2.27], [-1.573, 5.109, 2.27], [-1.573, 3.217, 2.27], [-4.718, 5.109, 2.27], [-4.718, 3.217, 2.27], [0.0, 2.55, 3.178], [0.0, 0.584, 3.178], [-6.291, 7.647, 3.178], [-6.291, 5.681, 3.178], [-3.145, 2.55, 3.178], [0.0, 5.681, 3.178], [-3.145, 7.647, 3.178], [-3.145, 5.681, 3.178], [0.0, 0.012, 4.994], [-6.291, 8.314, 4.994], [-6.291, 5.109, 4.994], [-3.145, 8.314, 4.994], [0.0, 5.109, 4.994], [0.0, 3.217, 4.994], [-3.145, 5.109, 4.994], [-3.145, 3.217, 4.994], [1.568, 2.555, 5.898], [-7.865, 5.692, 5.887], [-4.715, 7.647, 5.892], [-4.718, 5.686, 5.891], [-1.571, 2.556, 5.909], [1.571, 5.692, 5.894], [-4.716, 2.552, 5.905], [-1.572, 5.687, 5.898], [-7.869, 5.121, 7.695], [-4.716, 5.114, 7.702], [-1.571, 5.12, 7.713], [1.568, 5.126, 7.707], [-4.707, 8.323, 7.706], [1.565, 3.231, 7.716], [-4.706, 3.218, 7.733], [-1.566, 3.224, 7.739], [-6.297, 5.697, 8.579], [-3.148, 5.695, 8.596], [-0.002, 0.616, 8.59], [-6.288, 7.652, 8.579], [-0.0, 5.691, 8.619], [-3.141, 7.651, 8.62], [0.008, 2.57, 8.652], [-3.134, 2.553, 8.649], [-6.304, 10.245, 10.396], [-3.147, 5.129, 10.417], [-6.298, 5.137, 10.394], [-6.276, 8.358, 10.372], [-0.01, 5.135, 10.448], [-3.139, 8.35, 10.451], [-3.113, 3.239, 10.481], [0.024, 3.236, 10.517], [-4.732, 5.736, 11.212], [-7.872, 5.738, 11.239], [-1.593, 5.751, 11.25], [1.57, 5.716, 11.284], [-4.729, 7.661, 11.301], [-7.794, 7.664, 11.359], [-1.566, 7.68, 11.364], [-1.556, 2.558, 11.442], [-7.922, 5.142, 13.094], [-4.82, 5.512, 13.173], [-1.706, 5.411, 13.186], [1.584, 4.958, 13.106], [-6.258, 7.992, 13.505], [-3.534, 7.83, 13.792], [-3.994, 3.137, 13.766], [-1.206, 3.004, 13.938], [0.107, 5.93, 14.989], [-6.483, 5.204, 15.168], [-0.004, 0.674, 15.156], [-3.262, 5.458, 15.364], [1.223, 3.259, 15.345], [-2.95, 3.143, 16.611], [-7.323, 6.585, 17.187], [1.016, 5.036, 17.261], [-3.549, 7.742, 16.805], [-1.403, 6.212, 17.344], [-5.906, 8.866, 17.059], [-0.512, 2.404, 17.37], [-5.014, 4.635, 17.4], [-2.588, 2.316, 19.268], [-7.315, 4.709, 19.147], [-0.359, 4.411, 19.454], [-5.146, 7.014, 19.006], [2.494, 5.351, 19.317], [-2.195, 7.882, 19.51], [-7.957, 7.416, 19.616], [-3.078, 5.121, 19.426], [-0.55, 2.047, 21.53], [-5.281, 5.122, 21.232], [-6.002, 8.649, 21.213], [-1.266, 6.162, 21.516], [1.128, 4.879, 21.661], [-3.715, 7.173, 21.569], [-7.702, 5.794, 21.876], [-2.883, 3.656, 21.621]]}}, {"contact_face": "(100)", "contact_strains_percent": [6.3, -5.9], "area_angstrom2": 64.1, "formula": "Al36Au37Ga36N72Zn17", "electron_barrier_eV": 1.92, "hole_barrier_eV": 2.26, "interface_energy_J_per_m2": 1.34, "rough_electron_barrier_at_the_opposite_face_eV": 1.75, "k_mesh": [4, 4, 1], "largest_force_eV_per_angstrom": 0.101, "relaxation_settled": true, "thickest_mixed_layer_angstrom": 0.0, "contact_atoms": 54, "contact_atoms_over_3.6_angstrom_from_the_semiconductors": 37, "structure_from_the_learned_potential": {"lattice_angstrom": [[3.145, 5.098, 0.0], [-9.436, 5.098, 0.0], [-1.499, 1.927, 39.555]], "species": ["Au", "Au", "Au", "Au", "Au", "Au", "Au", "Au", "Zn", "Zn", "Au", "Au", "Au", "Au", "Zn", "Zn", "Zn", "N", "N", "N", "N", "Al", "Al", "Al", "Al", "N", "Ga", "N", "Ga", "Ga", "N", "Ga", "N", "N", "N", "Al", "Al", "N", "Al", "N", "Al", "N", "N", "N", "N", "Ga", "Ga", "Ga", "Ga", "Al", "N", "Al", "N", "Al", "N", "Al", "N", "Ga", "N", "Ga", "N", "Ga", "N", "Ga", "N", "Al", "N", "Al", "N", "Al", "N", "Al", "N", "Ga", "N", "Ga", "N", "Ga", "N", "Ga", "N", "Al", "N", "Al", "N", "Al", "N", "Al", "N", "Ga", "N", "Ga", "N", "Ga", "N", "Ga", "N", "Al", "N", "Al", "N", "Al", "N", "Al", "N", "Ga", "N", "Ga", "N", "Ga", "N", "Ga", "N", "Al", "N", "Al", "N", "Al", "N", "Al", "N", "Ga", "N", "Ga", "N", "Ga", "N", "Ga", "N", "Al", "Al", "Al", "Al", "N", "N", "N", "N", "N", "N", "N", "Ga", "N", "Ga", "Ga", "Ga", "Al", "Al", "Al", "N", "Al", "N", "N", "N", "N", "N", "N", "N", "Ga", "Ga", "Ga", "Ga", "Zn", "Zn", "Zn", "Zn", "Au", "Au", "Au", "Au", "Au", "Au", "Au", "Au", "Au", "Zn", "Zn", "Zn", "Zn", "Au", "Au", "Au", "Au", "Au", "Au", "Au", "Au", "Au", "Au", "Au", "Au", "Au", "Au", "Au", "Au", "Zn", "Zn", "Zn", "Zn"], "cartesian_positions_angstrom": [[-3.417, 6.245, -16.427], [-1.277, 4.508, -16.176], [-0.268, 0.376, -16.656], [-5.738, 7.685, -16.16], [-7.036, 4.822, -16.161], [-2.491, 1.969, -15.845], [1.091, 3.258, -15.563], [-4.877, 3.291, -15.315], [-5.348, 5.673, -14.283], [2.293, 5.458, -14.143], [-0.164, 5.333, -13.763], [-2.886, 5.452, -13.803], [-7.819, 5.521, -13.498], [-6.192, 8.007, -13.49], [-3.397, 8.007, -13.339], [-3.26, 2.783, -13.304], [0.303, 2.724, -13.199], [-3.152, 3.198, -11.384], [-3.155, 8.322, -11.381], [0.01, 3.195, -11.327], [-6.293, 8.333, -11.3], [-0.002, 5.065, -11.273], [-3.139, 5.068, -11.307], [-6.236, 10.185, -11.275], [-6.345, 5.082, -11.262], [1.59, 5.685, -10.462], [-1.58, 2.54, -10.483], [-4.734, 5.683, -10.48], [-1.585, 7.643, -10.492], [-4.715, 7.643, -10.468], [-1.579, 5.683, -10.429], [-7.853, 7.655, -10.423], [-7.858, 5.704, -10.354], [-4.723, 3.207, -8.664], [-1.577, 3.201, -8.654], [-4.722, 5.098, -8.616], [1.58, 5.108, -8.602], [-4.715, 8.294, -8.636], [-1.574, 5.094, -8.601], [1.575, 3.221, -8.614], [-7.863, 5.088, -8.558], [-3.149, 5.674, -7.725], [-0.001, 5.68, -7.724], [-6.282, 5.675, -7.708], [-0.003, 0.585, -7.704], [-3.151, 2.549, -7.73], [-3.14, 7.64, -7.723], [-0.004, 2.552, -7.716], [-6.289, 7.641, -7.71], [-3.146, 5.104, -5.895], [-3.147, 3.209, -5.916], [0.001, 5.108, -5.895], [-0.003, 3.214, -5.907], [-6.286, 5.102, -5.887], [-3.144, 8.304, -5.912], [-0.002, 0.008, -5.885], [-6.29, 8.308, -5.904], [-4.718, 2.55, -4.994], [-1.573, 5.681, -4.994], [-1.573, 2.55, -4.994], [1.573, 5.681, -4.994], [-4.718, 7.647, -4.994], [-4.718, 5.681, -4.994], [1.573, 2.55, -4.994], [-7.864, 5.681, -4.994], [-1.573, 5.109, -3.178], [-1.573, 3.217, -3.178], [1.573, 5.109, -3.178], [1.573, 3.217, -3.178], [-4.718, 5.109, -3.178], [-4.718, 3.217, -3.178], [-7.864, 5.109, -3.178], [-4.718, 8.314, -3.178], [-3.145, 2.55, -2.27], [0.0, 5.681, -2.27], [0.0, 2.55, -2.27], [0.0, 0.584, -2.27], [-3.145, 7.647, -2.27], [-3.145, 5.681, -2.27], [-6.291, 7.647, -2.27], [-6.291, 5.681, -2.27], [0.0, 5.109, -0.454], [0.0, 3.217, -0.454], [0.0, 0.012, -0.454], [-6.291, 8.314, -0.454], [-3.145, 5.109, -0.454], [-3.145, 3.217, -0.454], [-6.291, 5.109, -0.454], [-3.145, 8.314, -0.454], [-1.573, 2.55, 0.454], [1.573, 5.681, 0.454], [1.573, 2.55, 0.454], [-7.864, 5.681, 0.454], [-4.718, 2.55, 0.454], [-1.573, 5.681, 0.454], [-4.718, 7.647, 0.454], [-4.718, 5.681, 0.454], [1.573, 5.109, 2.27], [1.573, 3.217, 2.27], [-7.864, 5.109, 2.27], [-4.718, 8.314, 2.27], [-1.573, 5.109, 2.27], [-1.573, 3.217, 2.27], [-4.718, 5.109, 2.27], [-4.718, 3.217, 2.27], [0.0, 2.55, 3.178], [0.0, 0.584, 3.178], [-6.291, 7.647, 3.178], [-6.291, 5.681, 3.178], [-3.145, 2.55, 3.178], [0.0, 5.681, 3.178], [-3.145, 7.647, 3.178], [-3.145, 5.681, 3.178], [0.0, 0.012, 4.994], [-6.291, 8.314, 4.994], [-6.291, 5.109, 4.994], [-3.145, 8.314, 4.994], [0.0, 5.109, 4.994], [0.0, 3.217, 4.994], [-3.145, 5.109, 4.994], [-3.145, 3.217, 4.994], [1.572, 2.555, 5.899], [-7.862, 5.689, 5.894], [-4.719, 7.65, 5.895], [-4.716, 5.685, 5.9], [-1.574, 2.556, 5.903], [1.57, 5.689, 5.897], [-4.716, 2.553, 5.899], [-1.574, 5.685, 5.903], [-7.857, 5.116, 7.697], [1.571, 5.119, 7.702], [-4.712, 5.114, 7.707], [-1.573, 5.115, 7.711], [-4.717, 8.318, 7.722], [-4.715, 3.218, 7.73], [1.569, 3.223, 7.73], [-1.582, 3.22, 7.739], [0.004, 0.593, 8.591], [-6.283, 5.693, 8.598], [-0.004, 5.691, 8.617], [-3.147, 7.641, 8.608], [-3.141, 5.677, 8.63], [-6.29, 7.651, 8.619], [-0.003, 2.552, 8.625], [-3.152, 2.554, 8.644], [-6.275, 10.213, 10.386], [-6.27, 5.134, 10.407], [-0.0, 5.114, 10.418], [-3.145, 8.342, 10.435], [-3.147, 5.118, 10.45], [-6.295, 8.329, 10.465], [-0.02, 3.23, 10.47], [-3.167, 3.227, 10.524], [-7.852, 5.716, 11.218], [1.587, 5.703, 11.217], [-4.71, 5.736, 11.274], [-1.562, 5.708, 11.305], [-7.873, 7.641, 11.354], [-1.616, 7.633, 11.364], [-4.711, 7.668, 11.351], [-1.577, 2.529, 11.377], [-7.812, 5.263, 13.118], [1.686, 5.168, 13.07], [-1.521, 5.136, 13.181], [-4.761, 5.514, 13.233], [-3.011, 8.23, 13.566], [-5.728, 8.02, 13.839], [0.998, 2.807, 13.862], [-1.731, 2.7, 13.944], [-0.002, 0.378, 15.18], [-3.964, 3.876, 15.061], [-2.416, 6.2, 15.362], [0.271, 5.433, 15.202], [-6.433, 5.617, 15.319], [-6.617, 7.984, 16.49], [-2.234, 4.299, 17.128], [-5.917, 3.416, 16.899], [-1.29, 0.825, 17.437], [-8.075, 4.704, 17.421], [-3.666, 2.092, 17.276], [-4.486, 6.406, 17.178], [0.11, 2.954, 16.6], [-6.355, 6.032, 19.166], [-2.096, 2.827, 19.544], [-4.279, 8.048, 19.582], [-0.112, 4.824, 18.765], [-4.707, 3.771, 19.341], [0.423, 1.773, 19.211], [-2.634, 5.869, 19.263], [-6.973, 8.887, 19.102], [-4.814, 5.778, 21.51], [0.206, 3.723, 21.407], [-8.132, 5.084, 21.215], [-3.937, 1.48, 21.268], [-5.852, 3.399, 21.726], [-1.303, 0.623, 20.9], [-6.866, 7.539, 21.452], [-2.434, 4.482, 21.585]]}, "structure_relaxed_in_r2scan": {"lattice_angstrom": [[3.145, 5.098, 0.0], [-9.436, 5.098, 0.0], [-1.499, 2.053, 39.637]], "species": ["Au", "Au", "Au", "Au", "Au", "Au", "Au", "Au", "Zn", "Zn", "Au", "Au", "Au", "Au", "Zn", "Zn", "Zn", "N", "N", "N", "N", "Al", "Al", "Al", "Al", "N", "Ga", "N", "Ga", "Ga", "N", "Ga", "N", "N", "N", "Al", "Al", "N", "Al", "N", "Al", "N", "N", "N", "N", "Ga", "Ga", "Ga", "Ga", "Al", "N", "Al", "N", "Al", "N", "Al", "N", "Ga", "N", "Ga", "N", "Ga", "N", "Ga", "N", "Al", "N", "Al", "N", "Al", "N", "Al", "N", "Ga", "N", "Ga", "N", "Ga", "N", "Ga", "N", "Al", "N", "Al", "N", "Al", "N", "Al", "N", "Ga", "N", "Ga", "N", "Ga", "N", "Ga", "N", "Al", "N", "Al", "N", "Al", "N", "Al", "N", "Ga", "N", "Ga", "N", "Ga", "N", "Ga", "N", "Al", "N", "Al", "N", "Al", "N", "Al", "N", "Ga", "N", "Ga", "N", "Ga", "N", "Ga", "N", "Al", "Al", "Al", "Al", "N", "N", "N", "N", "N", "N", "N", "Ga", "N", "Ga", "Ga", "Ga", "Al", "Al", "Al", "N", "Al", "N", "N", "N", "N", "N", "N", "N", "Ga", "Ga", "Ga", "Ga", "Zn", "Zn", "Zn", "Zn", "Au", "Au", "Au", "Au", "Au", "Au", "Au", "Au", "Au", "Zn", "Zn", "Zn", "Zn", "Au", "Au", "Au", "Au", "Au", "Au", "Au", "Au", "Au", "Au", "Au", "Au", "Au", "Au", "Au", "Au", "Zn", "Zn", "Zn", "Zn"], "cartesian_positions_angstrom": [[-3.383, 6.171, -16.445], [-1.229, 4.45, -16.178], [-0.324, 0.289, -16.707], [-5.686, 7.628, -16.213], [-7.073, 4.834, -16.19], [-2.519, 1.954, -15.913], [1.178, 3.273, -15.526], [-4.903, 3.273, -15.311], [-5.336, 5.671, -14.318], [2.339, 5.548, -14.166], [-0.13, 5.357, -13.796], [-2.857, 5.497, -13.79], [-7.8, 5.549, -13.491], [-6.158, 8.008, -13.481], [-3.405, 8.061, -13.318], [-3.33, 2.8, -13.296], [0.288, 2.754, -13.191], [-3.159, 3.212, -11.376], [-3.153, 8.338, -11.36], [0.011, 3.205, -11.309], [-6.29, 8.361, -11.279], [-0.008, 5.072, -11.299], [-3.142, 5.082, -11.32], [-6.241, 10.202, -11.262], [-6.342, 5.096, -11.261], [1.58, 5.69, -10.457], [-1.585, 2.548, -10.486], [-4.731, 5.695, -10.471], [-1.586, 7.647, -10.486], [-4.716, 7.658, -10.464], [-1.58, 5.686, -10.43], [-7.849, 7.671, -10.42], [-7.858, 5.718, -10.344], [-4.722, 3.212, -8.651], [-1.578, 3.204, -8.646], [-4.721, 5.104, -8.623], [1.575, 5.113, -8.61], [-4.714, 8.3, -8.621], [-1.576, 5.098, -8.613], [1.575, 3.225, -8.6], [-7.864, 5.095, -8.562], [-3.149, 5.678, -7.723], [-0.004, 5.684, -7.722], [-6.281, 5.681, -7.704], [-0.006, 0.589, -7.702], [-3.151, 2.551, -7.73], [-3.139, 7.643, -7.722], [-0.006, 2.554, -7.718], [-6.288, 7.645, -7.709], [-3.147, 5.105, -5.899], [-3.146, 3.21, -5.91], [-0.0, 5.108, -5.898], [-0.002, 3.214, -5.903], [-6.287, 5.103, -5.889], [-3.144, 8.307, -5.905], [-0.003, 0.009, -5.888], [-6.289, 8.311, -5.897], [-4.718, 2.55, -4.994], [-1.573, 5.681, -4.994], [-1.573, 2.55, -4.994], [1.573, 5.681, -4.994], [-4.718, 7.647, -4.994], [-4.718, 5.681, -4.994], [1.573, 2.55, -4.994], [-7.864, 5.681, -4.994], [-1.573, 5.109, -3.178], [-1.573, 3.217, -3.178], [1.573, 5.109, -3.178], [1.573, 3.217, -3.178], [-4.718, 5.109, -3.178], [-4.718, 3.217, -3.178], [-7.864, 5.109, -3.178], [-4.718, 8.314, -3.178], [-3.145, 2.55, -2.27], [0.0, 5.681, -2.27], [0.0, 2.55, -2.27], [0.0, 0.584, -2.27], [-3.145, 7.647, -2.27], [-3.145, 5.681, -2.27], [-6.291, 7.647, -2.27], [-6.291, 5.681, -2.27], [0.0, 5.109, -0.454], [0.0, 3.217, -0.454], [0.0, 0.012, -0.454], [-6.291, 8.314, -0.454], [-3.145, 5.109, -0.454], [-3.145, 3.217, -0.454], [-6.291, 5.109, -0.454], [-3.145, 8.314, -0.454], [-1.573, 2.55, 0.454], [1.573, 5.681, 0.454], [1.573, 2.55, 0.454], [-7.864, 5.681, 0.454], [-4.718, 2.55, 0.454], [-1.573, 5.681, 0.454], [-4.718, 7.647, 0.454], [-4.718, 5.681, 0.454], [1.573, 5.109, 2.27], [1.573, 3.217, 2.27], [-7.864, 5.109, 2.27], [-4.718, 8.314, 2.27], [-1.573, 5.109, 2.27], [-1.573, 3.217, 2.27], [-4.718, 5.109, 2.27], [-4.718, 3.217, 2.27], [0.0, 2.55, 3.178], [0.0, 0.584, 3.178], [-6.291, 7.647, 3.178], [-6.291, 5.681, 3.178], [-3.145, 2.55, 3.178], [0.0, 5.681, 3.178], [-3.145, 7.647, 3.178], [-3.145, 5.681, 3.178], [0.0, 0.012, 4.994], [-6.291, 8.314, 4.994], [-6.291, 5.109, 4.994], [-3.145, 8.314, 4.994], [0.0, 5.109, 4.994], [0.0, 3.217, 4.994], [-3.145, 5.109, 4.994], [-3.145, 3.217, 4.994], [1.572, 2.553, 5.904], [-7.862, 5.69, 5.887], [-4.72, 7.648, 5.897], [-4.715, 5.686, 5.892], [-1.574, 2.552, 5.906], [1.571, 5.688, 5.892], [-4.715, 2.55, 5.9], [-1.573, 5.685, 5.895], [-7.858, 5.115, 7.695], [1.57, 5.116, 7.703], [-4.711, 5.111, 7.703], [-1.572, 5.11, 7.707], [-4.72, 8.316, 7.716], [-4.711, 3.215, 7.724], [1.567, 3.22, 7.726], [-1.58, 3.215, 7.735], [0.005, 0.592, 8.578], [-6.282, 5.694, 8.581], [-0.004, 5.691, 8.604], [-3.147, 7.638, 8.6], [-3.139, 5.679, 8.61], [-6.294, 7.649, 8.624], [-0.004, 2.549, 8.637], [-3.148, 2.55, 8.649], [-6.275, 10.214, 10.383], [-6.272, 5.134, 10.394], [0.001, 5.112, 10.414], [-3.148, 8.34, 10.409], [-3.14, 5.119, 10.438], [-6.299, 8.327, 10.456], [-0.021, 3.226, 10.467], [-3.163, 3.227, 10.511], [-7.849, 5.713, 11.208], [1.588, 5.708, 11.202], [-4.704, 5.736, 11.244], [-1.56, 5.716, 11.294], [-7.874, 7.645, 11.381], [-1.615, 7.638, 11.344], [-4.71, 7.666, 11.347], [-1.577, 2.538, 11.407], [-7.8, 5.24, 13.107], [1.662, 5.159, 13.054], [-1.53, 5.123, 13.174], [-4.719, 5.435, 13.195], [-2.97, 8.256, 13.521], [-5.645, 7.946, 13.806], [1.08, 2.78, 13.882], [-1.668, 2.686, 13.952], [0.017, 0.339, 15.147], [-3.956, 3.813, 15.062], [-2.49, 6.19, 15.333], [0.241, 5.436, 15.169], [-6.391, 5.634, 15.337], [-6.639, 8.031, 16.472], [-2.304, 4.298, 17.147], [-5.88, 3.493, 16.958], [-1.308, 0.775, 17.406], [-8.067, 4.747, 17.457], [-3.68, 2.064, 17.275], [-4.518, 6.543, 17.209], [0.065, 2.929, 16.579], [-6.331, 6.024, 19.236], [-2.092, 2.811, 19.608], [-4.334, 8.073, 19.673], [-0.185, 4.787, 18.72], [-4.713, 3.685, 19.417], [0.424, 1.766, 19.229], [-2.719, 5.862, 19.276], [-7.02, 8.931, 19.145], [-4.823, 5.836, 21.597], [0.154, 3.818, 21.477], [-8.07, 5.167, 21.313], [-3.944, 1.444, 21.282], [-5.84, 3.435, 21.789], [-1.25, 0.634, 20.966], [-6.864, 7.639, 21.49], [-2.5, 4.516, 21.586]]}}], "notes_on_the_results": {"notes": ["the search could add or remove atoms at the chemical potentials given, as if from a reservoir, and the interface energy includes what that gained; had the two crystals been their only source, with pure elements left over or the alloy's proportions shifted, the same cells would give 1.49 J/m², or less if those elements reacted in turn"]}, "run_times": ["structure search with the learned potential PET-MAD, 2 runs (194 to 198 atoms): 1,189 to 1,210 s each on 16 vCPUs (AMD EPYC).", "r²SCAN relaxation in our DFT code, 2 runs (194 to 198 atoms): 243 to 596 s each on 16 vCPUs (AMD EPYC).", "r²SCAN single point in our DFT code (194 atoms): 1,199 s on 16 vCPUs (AMD EPYC).", "r²SCAN single point in our DFT code (198 atoms): 495 s on 16 vCPUs (Intel Xeon)."]}